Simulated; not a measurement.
{"step": "Si3H8* → SiH3SiHSiH3* + H*", "covered_by": "(EtCp)*, 5 in the cell, or 3.4 a nm²", "abbreviations": {"EtCp": "ethylcyclopentadienyl, C7H9"}, "face": "CoSi₂(111)", "about": "Part of a network of reactions for the thermal atomic layer deposition of CoSi2 on itself. The slab was cut from the crystal at rev-vdW-DF2's lattice (a = 5.349 Å), and is 10.7 Å thick, with its lowest 50% of atoms held and Si outermost. In rev-vdW-DF2 it had the lowest surface energy of 18 endings of 9 low-index faces that aren't polar, each in its smallest cell, at chemical potentials midway between those of the film's equilibria with its two neighbouring solids. In rev-vdW-DF2's tests of this slab with Cl, CO and an adatom, a finer k-mesh than the energies' moved an energy of adsorption by up to 0.02 eV (1.6%), a wider cell (where the site was the same) by 0.01 eV (1.2%), and more held layers by 0.09 eV (7.5%), where the percentages are of those energies' mean size.", "method": "Plane-wave PAW DFT in our DFT code. rev-vdW-DF2 made the structures and vibrations, from starts that learned potentials proposed, and r²SCAN+rVV10, optB88-vdW and RPBE are single points on those structures. optB88-vdW is close kin to rev-vdW-DF2, so their agreement shows little. RPBE has no dispersion, so it binds large fragments too weakly, to the slab and to each other. A star marks what is adsorbed. Energies are electronic, with no zero-point energy unless they say so. PET-MAD ran with D3 dispersion. The slab is Co48Si96, with its lowest 72 atoms held, in a cell of 1.49 nm² by 32.5 Å, with a dipole correction. Its k-mesh is 2×2 shifted for structures and 3×3 shifted for energies, which are extrapolated from a Gaussian smearing of 0.2 eV. Each energy had a search for lower electronic states. rev-vdW-DF2's also tested for a magnet, and the other methods have spin only where it found one. In a bond or a structure the slab's atoms are marked (s) and the layer's (l), and z is from the slab's highest atom under the layer alone. Atoms count as bonded within 1.22 times the sum of their covalent radii plus 0.1 Å, and hollows of different stacking aren't told apart. Wavenumbers are with the slab held still, so by the reduced mass the stretch of a bond to one of its atoms is too low, by up to about half where that atom is much the lighter. The layer is held still too, so the stretch of a heavy atom's bond to one of its light atoms can be several times too low. The layer's copies are spectators, and whatever the equation names is added to them. Every structure has that same count, which stay whole on the slab but are arranged anew, and its energy is taken against the layer alone, as its own search arranged it, which needn't be the lowest way. What is added can squeeze the spectators into the rest of a small cell, which can cost more than on a wide face at this coverage. Only a metal atom that is added, bare or in a complex, may bond to spectators, and not if one of its ligands is their like. Any other bond to one counts as another species, and so as another step. Whether such a layer would form, or last at a process's temperature, isn't tested here. Each reactant and product is at its lowest found, in a cell of its own with the whole layer. But Si3H8* was sought by landing the free molecule, so a lower form may lie behind a barrier. A path may pass through such a form, and the values still count from the given one.", "the_layer_alone_in_rev-vdW-DF2": {"copies_by_their_bonds": {"C to 1 Co and 1 Si (×2); C to 1 Si": 1, "C to 1 Co and 1 Si; C to 1 Si (×2)": 1, "C to 1 Co; C to 1 Co and 1 Si; C to 1 Si": 1, "C to 1 Co; C to 1 Si (×2)": 1, "C to 1 Si": 1}}, "search": "The learned potential PET-MAD began 18 scans and 40 guesses with the bonds half made, tried tops in 112 further arrangements of the spectators, and refined the lowest. DFT tried 3 of its lowest paths, and a lower one may exist. Moves between sites, of the spectators too, are taken to be faster than the step.", "known_errors": ["Against 15 barriers of small molecules on Ru, Rh, Ir and NiAl, derived from measurements (three are those of functionals that match molecular beams, one of them RPBE), the mean absolute error was 0.41 eV (46% of the mean size) in rev-vdW-DF2, 0.50 (55%) in r²SCAN+rVV10, 0.35 (39%) in optB88-vdW and 0.16 (18%) in RPBE. On average rev-vdW-DF2 put the 7 from the gas 0.56 eV (77%) too low, the 5 splittings on the surface 0.29 eV (31%) too low and the 3 recombinations 0.28 eV (22%) too high. In rev-vdW-DF2, 29 differences between them of over 0.2 eV (0.87 on average) were 58% off, and 86% had the right sign. So rev-vdW-DF2 missed our pass mark (0.2 eV and 25%, with differences under 50% off and 85% right in sign). RPBE met it. Trends between faces are barely tested. No measured case had a halogen, a precursor or a large ligand, or was on Mo or a silicide.", "That check is of clean faces. Among spectators only two values were checked, water's binding among O on Ru and CO's barrier to burning among O on Rh (with 0.44 of a layer, against the measured 0.5), and the mean absolute error was 0.18 eV (20% of the mean size) in rev-vdW-DF2, 0.33 (37%) in r²SCAN+rVV10, 0.18 (21%) in optB88-vdW and 0.27 (30%) in RPBE. These are too few for a pass.", "A lower arrangement may exist. A fragment that is no step's reactant has seldom had such a start.", "Of 161 random states and tops on covered faces, a search twice as long from another seed found one lower by over 0.1 eV for 29 (18%), by 1.12 eV at most, and only a higher one for 25. It found one for 1 of the 2 that had none.", "In 14 random cases with no spin in the narrower cells, VASP's r²SCAN+rVV10 gave the saddles' heights over their two ends within 0.008 eV of this program's on average (1.0% of their mean size), and 0.04 eV at worst."], "outcome": "The top is a saddle that was converged on DFT's forces, with a negative curvature along its mode. DFT relaxations from its two sides gave the structures before and after it. Those could stop at 0.05 eV/Å, so either may be a shelf and no true minimum.", "top_above_the_reactants_eV": {"covered": {"rev-vdW-DF2": 1.94, "r²SCAN+rVV10": 2.06, "optB88-vdW": 1.98, "RPBE": 3.12, "range": "1.18 eV, 52% of their mean size (0.12 eV without RPBE)"}}, "top_above_the_free_molecule_eV": {"covered": {"rev-vdW-DF2": 1.49, "r²SCAN+rVV10": 1.63, "optB88-vdW": 1.35, "RPBE": 3.46, "range": "2.11 eV, 106% of their mean size (0.28 eV without RPBE)", "signs": "agree"}}, "top_above_the_products_eV": {"covered": {"r²SCAN+rVV10": 2.08, "optB88-vdW": 1.44, "RPBE": 1.66}}, "reaction_energy_eV": {"covered": {"r²SCAN+rVV10": -0.02, "optB88-vdW": 0.54, "RPBE": 1.46, "signs": "too near zero to tell"}, "clean": {"rev-vdW-DF2": -1.51, "r²SCAN+rVV10": -2.09, "optB88-vdW": -1.13, "RPBE": -1.25}}, "rates": {"about": "By transition-state theory, at kT/h over the highest in free energy of the top and the two sides, with no tunnelling, diffusion or count of equivalent paths. Where two fragments meet, a constant is per site, and is to be multiplied by both coverages. The adsorbate's atoms vibrate harmonically on a rigid slab, with imaginary modes and those under 50 cm⁻¹ raised to that, which understates the entropy of what is loosely bound. They leave out the layer's own vibrations and the entropy of its arrangements.", "°C": [200, 300, 400], "forward": {"rev-vdW-DF2_zero_point_change_to_the_top_eV": -0.07, "rev-vdW-DF2_prefactor_over_the_top_at_300_°C_per_s": "3.5e+10", "log10_rate_constant_per_s": {"rev-vdW-DF2": [-9.3, -5.9, -3.5], "r²SCAN+rVV10": [-10.7, -7.0, -4.4], "optB88-vdW": [-9.8, -6.3, -3.8], "RPBE": [-22.0, -16.3, -12.3], "range": [12.7, 10.4, 8.8], "range_without_RPBE": [1.4, 1.1, 0.9]}}, "backward": {"rev-vdW-DF2_zero_point_change_to_the_top_eV": -0.04, "rev-vdW-DF2_prefactor_over_the_top_at_300_°C_per_s": "1.9e+13", "log10_rate_constant_per_s": {"rev-vdW-DF2": [-3.1, -0.2, 1.8], "r²SCAN+rVV10": [-8.5, -4.7, -2.0], "optB88-vdW": [-1.6, 1.0, 2.9], "RPBE": [-4.0, -1.0, 1.2], "range": [6.9, 5.7, 4.9], "range_without_RPBE": [6.9, 5.7, 4.9]}}, "from_the_gas": {"about": "Of an ideal gas that is trapped at every collision, and then either leaves or takes this step, on 15 sites a nm². It assumes a free way to where the path begins, which may be a ready hole in the layer, so the real chance may be orders of magnitude lower.", "collisions_per_site_and_s_at_10_Pa": [8400.0, 7600.0, 7000.0], "log10_chance_per_collision_if_the_way_in_is_free": {"rev-vdW-DF2": [-21.6, -18.8, -16.8], "r²SCAN+rVV10": [-23.1, -20.0, -17.8], "optB88-vdW": [-20.2, -17.6, -15.8], "RPBE": [-42.7, -36.2, -31.6], "range": [22.5, 18.6, 15.8], "range_without_RPBE": [2.9, 2.4, 2.0]}}}, "in_rev-vdW-DF2": {"apart": {"Si3H8*": "it lies clear of the slab", "H*": "H to 1 Co and 1 Si", "SiH3SiHSiH3*": "Si to 1 Co and 1 Si (×2); H to 1 Co"}, "along_the_path": {"before": {"eV_against_the_top_on_the_structures_mesh": -1.9, "parting_Si5–H6_Å": 1.5, "bonded": "it lies clear of the slab"}, "top": {"eV_against_the_top_on_the_structures_mesh": 0.0, "parting_Si5–H6_Å": 1.74, "bonded": "Si to 1 Si; H to 1 Si"}, "after": {"eV_against_the_top_on_the_structures_mesh": -0.35, "parting_Si5–H6_Å": 2.53, "bonded": "Si to 1 Si; H to 1 Si"}}, "at_the_top": {"bonds_to_the_slab_Å": {"Si5–Si(s)": [2.67], "H6–Si(s)": [1.79]}, "own_bonds_Å": {"Si1–H2": 1.5, "Si1–H3": 1.51, "Si1–H4": 1.5, "Si1–Si5": 2.39, "Si5–H6": 1.74, "Si5–H7": 1.49, "Si5–Si8": 2.41, "Si8–H9": 1.5, "Si8–H10": 1.5, "Si8–H11": 1.5}, "bader_charge_e": -0.33, "bader_charges_e": {"Si1": 1.85, "Si5": 1.03, "Si8": 1.8}, "work_function_eV": {"the_layer_alone": 3.71, "with_it": 4.0}, "wavenumbers_cm-1": "186i 70 88 93 136 152 186 208 254 329 371 374 446 484 506 544 647 709 818 843 870 890 905 919 923 955 2081 2098 2106 2121 2124 2142 2187", "to_the_nearest_spectators_Å": ["Si5–H(l) 2.25", "H7–H(l) 2.28", "Si8–H(l) 2.81"], "structure_Å": "Si1 0.00 0.00 3.39; H2 -0.91 -0.27 4.55; H3 1.39 -0.08 3.98; H4 -0.13 -1.11 2.40; Si5 -0.17 2.11 2.28; H6 0.54 3.30 1.24; H7 -1.56 2.62 2.18; Si8 0.60 3.19 4.30; H9 0.30 2.29 5.47; H10 2.08 3.45 4.35; H11 -0.08 4.49 4.58; Si(s) -0.06 0.92 -0.11; Si(s) 0.14 4.37 -0.14; H(l) 1.61 0.83 1.79; H(l) -3.18 4.20 2.45; H(l) 1.60 5.14 2.55"}}, "notes": ["On the clean face's lowest proposed path DFT found no saddle, as it only falls towards the products, so there is no top to compare.", "Some of the clean face's values are from a cell of another width.", "In RPBE the reactant lies above the free molecule at this structure, so barriers and rates from that state mean little there."], "doubts": ["Some of these results are doubtful; see the notes after them."], "notes_on_the_results": {"doubts": ["SiH3SiHSiH3* on the clean face is 0.40 eV higher in rev-vdW-DF2 in the lowest pose found with no bond past the usual limit.", "In rev-vdW-DF2 1 of 6 starts of SiH3SiHSiH3* on the clean face didn't stay as they were. The lowest of those became SiH3SiHSiH2* + H*, 0.01 eV below the given state, which may be short-lived."]}, "run_times": ["a search for a fragment's layers with the learned potential PET-MAD (272 atoms): 11,290 s on 16 vCPUs (AMD EPYC).", "anneals by molecular dynamics, and relaxations with a learned potential, and not DFT (224 atoms): 123 s on one shared H100.", "relaxations with a learned potential, and not DFT (224 atoms): 2 s on one shared H100.", "rev-vdW-DF2 relaxation of a slab in our DFT code, 4 runs (224 atoms): 333 to 843 s each on 16 vCPUs (AMD EPYC, Intel Xeon).", "rev-vdW-DF2 single point on a slab in our DFT code, with a search for lower electronic states, 2 runs (224 to 235 atoms): 378 to 541 s each on 32 vCPUs (AMD EPYC, Intel Xeon).", "a search for a fragment's poses with the learned potential PET-MAD (155 atoms): 873 s on 16 vCPUs (AMD EPYC).", "a search for a step's saddles with the learned potential PET-MAD, 2 runs (155 to 235 atoms): 2,184 to 8,378 s each on 16 vCPUs (AMD EPYC, Intel Xeon).", "a search for a fragment's poses among spectators with the learned potential PET-MAD (235 atoms): 1,940 s on 16 vCPUs (Intel Xeon).", "rev-vdW-DF2 search for a saddle and its ends in our DFT code, with the learned potential PET-MAD choosing the steps (235 atoms): 2,102 s on 16 vCPUs (AMD EPYC).", "r²SCAN+rVV10 single point on a slab in our DFT code, with a search for lower electronic states, 2 runs (224 to 235 atoms): 212 to 291 s each on 32 vCPUs (AMD EPYC, Intel Xeon).", "optB88-vdW single point on a slab in our DFT code, with a search for lower electronic states, 2 runs (224 to 235 atoms): 66 to 86 s each on 32 vCPUs (AMD EPYC).", "RPBE single point on a slab in our DFT code, with a search for lower electronic states, 2 runs (224 to 235 atoms): 55 to 72 s each on 32 vCPUs (AMD EPYC, Intel Xeon).", "rev-vdW-DF2 single point on a slab in our DFT code, with a search for lower electronic states (224 atoms): 81 s on 16 vCPUs (Intel Xeon).", "rev-vdW-DF2 force constants of an adsorbate by finite differences in our DFT code, 2 runs (235 atoms): 1,319 to 2,817 s each on 16 vCPUs (Intel Xeon)."]}